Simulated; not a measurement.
{"material": "amorphous Ge₃₅S₆₅", "family": "infrared chalcogenide glasses", "design": {"base": "S", "second": "Ge", "second_percent": 35, "third": null, "third_percent": 0, "fourth": null, "fourth_percent": 0}, "nominal_atomic_percent": {"Ge": 35.0, "S": 65.0}, "method": "One cell of this glass, which learned potentials quenched from the melt and DFT then relaxed. One cell's values scatter about the glass's. The melts were cooled under a load, which was chosen to bring six trial glasses near their measured densities. So fast a quench leaves more disorder than a real glass has, and the composition may really crystallise or unmix. VASP then calculated the cells in r²SCAN+rVV10 at one k-point, without spin. A cell counts as relaxed if no force is over 0.15 eV/Å. A learned potential proposes how the ions follow a strain or a field, and directions in which it slides are pinned. That can leave one cell's modulus a fifth too high. The moduli are Voigt's averages, an upper bound. Neighbours are counted within 0.4 Å of the sum of their covalent radii but not across four-membered rings, and their means are over the atoms. The mean bond length averages each kind of bond's median. The formation energy is from the elements' crystals and molecules, whose runs had their own cutoff and k-meshes, with no correction. The electrons' responses are plain r²SCAN's. The spectrum is of independent electrons on a finer mesh, with the empty bands raised by HSE06's shift. Tauc's line is fitted where α is 100,000 to 400,000 per cm. The index is at 1550 nm, from that spectrum alone. The index leaves out the defects' absorption, below the Tauc gap or under 0.25 eV in r²SCAN. A nearly gapless cell's index can be a fifth from the others'.", "check_against_measurements": {"summary": "Against measurements on chalcogenide films and glasses, this method's mean error, and its root-mean-square error in a change, were: density 3% low and 4% (32 cases, and 1 with no value); Young's modulus 14% low and 20% (32 cases); index 7% high and 11% (18 cases); dielectric constant κ 4% high and 24% (8 cases, and 2 with no value); Tauc gap 22% low and 29% (27 cases). Over amorphous materials of all sorts, they were 1% high and 2% for 50 bond lengths, and 1% high and 13% for 53 coordination numbers. Between like materials the Tauc gap did no better than predicting no change. There were too few cases to judge dielectric constant κ. No formation energy or thermal conductivity was compared.", "properties": {"density": {"bar": "met", "least_change_taken_as_resolved": "10%"}, "Young's modulus": {"bar": "missed, with an error in a change of 20%, against a bar of 13% and 44% for predicting no change", "least_change_taken_as_resolved": "22%"}, "refractive index": {"bar": "missed, with an error in a change of 11%, against a bar of 3.5% and 22% for predicting no change", "least_change_taken_as_resolved": "13%"}, "mean bond length": {"bar": "missed, with an error in a change of 2.7% among films, against a bar of 2% and 22% for predicting no change", "least_change_taken_as_resolved": "4%"}, "mean coordination number": {"bar": "missed, with an error in a change of 13% (15% among films), against a bar of 10% and 69% for predicting no change", "least_change_taken_as_resolved": "17%"}}, "failed": {"Tauc gap, between like materials": "an error in a change of 29%, against a bar of 9% and 24% for predicting no change"}}, "atoms_in_the_cell": {"Ge": 35, "S": 65}, "density_g_per_cm3": 2.766, "youngs_modulus_gpa": 19.25, "mean_coordination": 2.68, "mean_bond_length_angstrom": 2.237, "formation_energy_ev_per_atom": -0.264, "bulk_modulus_gpa": 14.221, "shear_modulus_gpa": 7.553, "failures": [], "structure_from_the_learned_potential": {"cubic_cell_side_angstrom": 13.995, "positions_angstrom": {"Ge": [[13.257, 7.562, 11.635], [5.144, 12.374, 0.536], [3.289, 4.048, 8.209], [13.588, 9.095, 2.487], [1.85, 9.136, 13.284], [5.355, 8.877, 0.555], [4.654, 3.516, 4.563], [10.524, 9.663, 11.729], [1.511, 4.919, 5.29], [7.354, 0.173, 12.409], [7.653, 7.36, 12.376], [1.879, 9.904, 5.264], [11.807, 5.674, 9.123], [12.218, 4.284, 11.13], [1.687, 7.152, 3.766], [2.432, 0.236, 13.097], [1.157, 1.618, 4.887], [13.976, 1.99, 9.05], [9.053, 9.279, 6.188], [6.658, 7.863, 6.66], [13.201, 0.172, 0.738], [5.684, 5.374, 0.273], [11.268, 11.53, 2.655], [10.681, 1.452, 12.835], [9.096, 12.687, 5.102], [12.335, 3.582, 6.447], [0.483, 12.278, 3.355], [2.116, 13.217, 9.745], [9.909, 12.506, 11.154], [6.578, 1.036, 5.669], [3.036, 10.74, 8.523], [9.145, 2.135, 5.6], [4.883, 5.567, 10.808], [9.333, 5.943, 6.63], [5.125, 1.868, 0.37]], "S": [[7.193, 5.747, 6.083], [4.44, 1.423, 5.625], [11.392, 9.304, 2.31], [0.86, 10.769, 1.798], [10.305, 4.112, 5.371], [0.7, 0.329, 2.462], [10.497, 7.599, 5.684], [9.422, 11.193, 12.894], [12.056, 2.069, 0.535], [6.176, 4.219, 9.569], [1.969, 11.112, 10.46], [0.289, 13.855, 12.81], [10.537, 0.418, 5.431], [13.982, 8.665, 4.73], [6.005, 1.943, 12.318], [7.788, 2.013, 7.327], [3.443, 12.852, 7.98], [3.176, 0.659, 11.033], [8.18, 8.607, 8.117], [1.545, 9.511, 7.415], [7.199, 9.218, 4.947], [7.467, 8.954, 13.882], [5.786, 0.179, 1.689], [4.052, 5.045, 12.795], [5.091, 6.973, 1.753], [5.009, 9.734, 8.649], [3.316, 8.758, 4.057], [11.926, 2.189, 8.117], [1.577, 2.675, 7.55], [4.102, 8.982, 12.764], [4.658, 7.953, 7.621], [7.719, 5.382, 13.388], [2.981, 12.333, 0.087], [12.444, 7.762, 9.546], [13.216, 2.947, 4.548], [12.554, 12.016, 4.409], [0.126, 3.062, 10.975], [2.004, 12.114, 4.955], [9.613, 7.645, 11.37], [10.681, 10.886, 9.838], [6.22, 12.255, 12.614], [12.623, 5.728, 12.766], [9.632, 5.312, 8.714], [13.059, 5.493, 7.255], [1.465, 7.67, 11.586], [5.372, 10.651, 1.949], [0.602, 7.3, 1.691], [8.205, 13.755, 10.397], [3.765, 5.121, 6.305], [6.935, 12.832, 5.646], [4.887, 2.722, 9.001], [10.132, 11.19, 6.42], [2.905, 2.054, 0.267], [7.674, 2.036, 3.962], [5.779, 3.592, 1.614], [10.264, 3.296, 11.639], [11.591, 13.932, 11.483], [6.201, 7.36, 10.659], [8.911, 0.672, 13.95], [9.121, 11.997, 2.981], [2.352, 3.33, 3.747], [12.52, 9.365, 12.711], [0.065, 13.772, 9.06], [2.881, 5.596, 9.73], [11.873, 12.398, 0.702]]}}, "structure_relaxed_by_dft": {"cubic_cell_side_angstrom": 14.056, "positions_angstrom": {"Ge": [[13.106, 7.529, 11.801], [5.067, 12.433, 0.536], [3.645, 4.255, 7.953], [13.686, 9.129, 2.354], [1.582, 9.152, 13.285], [5.171, 8.929, 0.605], [4.9, 3.58, 4.47], [10.448, 9.703, 11.811], [1.751, 4.98, 5.334], [7.277, 0.131, 12.47], [7.485, 7.536, 12.399], [1.953, 9.85, 5.141], [11.817, 5.573, 9.316], [12.07, 4.201, 11.397], [1.965, 7.089, 3.395], [2.318, 0.222, 13.116], [1.542, 1.826, 5.233], [0.212, 1.869, 9.396], [9.278, 9.332, 6.281], [6.862, 7.897, 6.633], [13.169, 0.118, 0.806], [5.519, 5.415, 0.184], [11.334, 11.485, 2.696], [10.574, 1.438, 12.968], [9.276, 12.753, 5.183], [12.591, 3.559, 6.706], [0.476, 12.32, 3.312], [1.902, 13.074, 9.82], [9.853, 12.56, 11.264], [6.792, 1.108, 5.701], [3.086, 10.797, 8.393], [9.393, 2.173, 5.619], [4.912, 5.658, 10.774], [9.551, 5.921, 6.66], [5.028, 1.864, 0.305]], "S": [[7.399, 5.772, 6.08], [4.657, 1.509, 5.648], [11.462, 9.263, 2.321], [0.812, 10.87, 1.676], [10.599, 4.124, 5.442], [0.539, 0.354, 2.535], [10.761, 7.646, 5.875], [9.346, 11.228, 12.993], [11.915, 1.959, 0.668], [6.324, 4.279, 9.689], [2.187, 10.933, 10.44], [0.174, 13.798, 12.931], [10.753, 0.412, 5.398], [0.156, 8.545, 4.521], [5.911, 1.889, 12.313], [8.024, 2.079, 7.348], [3.198, 12.968, 7.958], [3.037, 0.526, 11.031], [8.303, 8.66, 8.169], [1.633, 9.484, 7.31], [7.495, 9.248, 4.936], [7.278, 9.076, 13.967], [5.715, 0.205, 1.661], [3.956, 5.06, 12.704], [4.94, 6.962, 1.751], [5.174, 10.032, 8.214], [3.494, 8.748, 4.04], [12.096, 2.124, 8.242], [1.737, 3.337, 7.217], [3.897, 8.929, 12.906], [4.81, 8.114, 7.446], [7.553, 5.521, 13.36], [2.909, 12.4, 0.074], [12.303, 7.721, 9.72], [13.642, 3.181, 4.79], [12.659, 11.922, 4.436], [13.668, 2.753, 11.565], [2.051, 12.085, 4.846], [9.468, 7.726, 11.411], [10.648, 10.945, 9.942], [6.168, 12.265, 12.686], [12.281, 5.806, 12.952], [9.662, 5.254, 8.751], [13.133, 5.548, 7.492], [1.248, 7.476, 11.746], [5.217, 10.726, 1.992], [0.666, 7.51, 1.284], [8.134, 13.771, 10.454], [4.203, 5.365, 6.106], [7.119, 12.95, 5.731], [5.064, 2.845, 8.94], [10.295, 11.286, 6.557], [2.81, 2.058, 0.212], [7.905, 2.056, 3.972], [5.721, 3.614, 1.509], [10.031, 3.308, 11.874], [11.508, 14.004, 11.598], [6.049, 7.578, 10.675], [8.804, 0.568, 14.051], [9.187, 11.926, 3.111], [2.59, 3.402, 3.749], [12.441, 9.418, 12.8], [13.874, 13.554, 9.44], [3.05, 5.724, 9.524], [11.842, 12.384, 0.731]]}}, "run_times": ["melt and quench on a learned NEP in LAMMPS, and an anneal on PET-MAD-S 1.6, 6 runs (100 atoms): 862 to 2,202 s each on 4 vCPUs (AMD EPYC, Intel Xeon).", "r²SCAN+rVV10 relaxation in VASP, 6 runs (100 atoms): 244 to 1,373 s each on 16 vCPUs (AMD EPYC, Intel Xeon).", "r²SCAN response to a field in VASP, 4 runs (100 atoms): 1,299 to 2,143 s each on 16 vCPUs (AMD EPYC, Intel Xeon).", "r²SCAN+rVV10 force constants in VASP, 4 runs (100 atoms): 427 to 1,240 s each on 16 vCPUs (AMD EPYC, Intel Xeon).", "r²SCAN+rVV10 elastic constants in VASP, 6 runs (100 atoms): 688 to 1,077 s each on 16 vCPUs (AMD EPYC, Intel Xeon).", "HSE06 levels in VASP, 4 runs (100 atoms): 141 to 526 s each on 16 vCPUs (AMD EPYC, Intel Xeon).", "r²SCAN optical spectrum in VASP, 4 runs (100 atoms): 365 to 1,320 s each on 16 vCPUs (AMD EPYC, Intel Xeon)."]}